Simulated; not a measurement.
{"step": "MoBr4* → MoBr3* + Br*", "covered_by": "Si*, 12 in the cell, or 8.9 a nm²", "face": "Mo₃Si(110)", "about": "Part of a network of reactions for the thermal atomic layer deposition of Mo3Si on itself. The slab was cut from the crystal at rev-vdW-DF2's lattice (a = 4.891 Å), and is 6.7 Å thick, with its lowest 44% of atoms held and Si outermost. In rev-vdW-DF2 it had the lowest surface energy of 15 endings of 5 low-index faces that aren't polar, each in its smallest cell, at chemical potentials midway between those of the film's equilibria with its two neighbouring solids. In rev-vdW-DF2's tests of this slab with Cl, CO and an adatom, a finer k-mesh than the energies' moved an energy of adsorption by up to 0.008 eV (0.5%), a wider cell (where the site was the same) by 0.005 eV (0.3%), and more held layers by 0.05 eV (3.1%), where the percentages are of those energies' mean size.", "method": "Plane-wave PAW DFT in our DFT code. rev-vdW-DF2 made the structures and vibrations, from starts that learned potentials proposed, and r²SCAN+rVV10, optB88-vdW and RPBE are single points on those structures. optB88-vdW is close kin to rev-vdW-DF2, so their agreement shows little. RPBE has no dispersion, so it binds large fragments too weakly, to the slab and to each other. A star marks what is adsorbed. Energies are electronic, with no zero-point energy unless they say so. PET-MAD ran with D3 dispersion. The slab is Mo48Si24, with its lowest 32 atoms held, in a cell of 1.35 nm² by 25 Å, with a dipole correction. Its k-mesh is 2×2 shifted for structures and 3×3 shifted for energies, which are extrapolated from a Gaussian smearing of 0.2 eV. Each energy had a search for lower electronic states. rev-vdW-DF2's also tested for a magnet, and the other methods have spin only where it found one. In a bond or a structure the slab's atoms are marked (s) and the layer's (l), and z is from the slab's highest atom under the layer alone. Atoms count as bonded within 1.22 times the sum of their covalent radii plus 0.1 Å, and hollows of different stacking aren't told apart. Wavenumbers are with the slab held still, so by the reduced mass the stretch of a bond to one of its atoms is too low, by up to about half where that atom is much the lighter. The layer is held still too, so the stretch of a heavy atom's bond to one of its light atoms can be several times too low. The layer serves as the surface. Its atoms stay near their places in the lowest arrangement found in which all touch the slab, and none of the slab's moves by over about 1.8 Å. Each energy is taken against that layer alone. Whatever the equation names is added to the whole layer. Whether such a layer would form, or last at a process's temperature, isn't tested here. Each reactant and product is at its lowest found, in a cell of its own with the whole layer.", "the_layer_alone_in_rev-vdW-DF2": {"copies_by_their_bonds": {"Si to 3 Mo and 2 Si": 6, "Si to 2 Mo and 2 Si": 4, "Si to 3 Mo and 1 Si": 2}, "contacts_of_bonding_length_between_copies": {"Si–Si": 9}}, "search": "The learned potential PET-MAD began 18 scans and 40 guesses with the bonds half made, and refined the lowest. DFT tried 1 of its lowest paths, and a lower one may exist. Moves between sites are taken to be faster than the step.", "known_errors": ["Against 15 barriers of small molecules on Ru, Rh, Ir and NiAl, derived from measurements (three are those of functionals that match molecular beams, one of them RPBE), the mean absolute error was 0.41 eV (46% of the mean size) in rev-vdW-DF2, 0.50 (55%) in r²SCAN+rVV10, 0.35 (39%) in optB88-vdW and 0.16 (18%) in RPBE. On average rev-vdW-DF2 put the 7 from the gas 0.56 eV (77%) too low, the 5 splittings on the surface 0.29 eV (31%) too low and the 3 recombinations 0.28 eV (22%) too high. In rev-vdW-DF2, 29 differences between them of over 0.2 eV (0.87 on average) were 58% off, and 86% had the right sign. So rev-vdW-DF2 missed our pass mark (0.2 eV and 25%, with differences under 50% off and 85% right in sign). RPBE met it. Trends between faces are barely tested. No measured case had a halogen, a precursor or a large ligand, or was on Mo or a silicide.", "In all 26 whole reactions that were checked against tabulated enthalpies (of metal halides, carbonyls and RuO₄), all four methods put the way from the gaseous precursor to the film too far uphill, by a mean 1.6 to 1.9 eV a molecule (47% to 57% of the mean size). Their spread doesn't show this error, and how it's shared among the steps is unknown.", "That check is of clean faces. Among spectators only two values were checked, water's binding among O on Ru and CO's barrier to burning among O on Rh (with 0.44 of a layer, against the measured 0.5), and the mean absolute error was 0.18 eV (20% of the mean size) in rev-vdW-DF2, 0.33 (37%) in r²SCAN+rVV10, 0.18 (21%) in optB88-vdW and 0.27 (30%) in RPBE. These are too few for a pass.", "A lower arrangement may exist. A fragment that is no step's reactant has seldom had such a start.", "Of 161 random states and tops on covered faces, a search twice as long from another seed found one lower by over 0.1 eV for 29 (18%), by 1.12 eV at most, and only a higher one for 25. It found one for 1 of the 2 that had none.", "In 14 random cases with no spin in the narrower cells, VASP's r²SCAN+rVV10 gave the saddles' heights over their two ends within 0.008 eV of this program's on average (1.0% of their mean size), and 0.04 eV at worst."], "outcome": "The top is a saddle that was converged on DFT's forces, with a negative curvature along its mode. DFT relaxations from its two sides gave the structures before and after it. Those could stop at 0.05 eV/Å, so either may be a shelf and no true minimum.", "top_above_the_reactants_eV": {"covered": {"rev-vdW-DF2": 0.01, "r²SCAN+rVV10": 0.03, "optB88-vdW": 0.0, "RPBE": 0.0, "range": "0.03 eV, of values near zero (0.03 eV without RPBE)"}, "clean": {"rev-vdW-DF2": 0.17, "r²SCAN+rVV10": 0.17, "optB88-vdW": 0.23, "RPBE": 0.31}}, "top_above_the_free_molecule_eV": {"covered": {"rev-vdW-DF2": -2.61, "r²SCAN+rVV10": -2.58, "optB88-vdW": -2.4, "RPBE": -0.79, "range": "1.82 eV, 87% of their mean size (0.21 eV without RPBE)", "signs": "agree"}, "clean": {"rev-vdW-DF2": -3.44, "r²SCAN+rVV10": -3.16, "optB88-vdW": -3.29, "RPBE": -1.42}}, "rise_of_the_top_from_the_clean_face_eV": {"rev-vdW-DF2": 0.82, "r²SCAN+rVV10": 0.58, "optB88-vdW": 0.89, "RPBE": 0.63, "range": "0.31 eV, 42% of their mean size (0.31 eV without RPBE)", "signs": "agree"}, "rates": {"about": "By transition-state theory, at kT/h over the highest in free energy of the top and the two sides, with no tunnelling, diffusion or count of equivalent paths. Where two fragments meet, a constant is per site, and is to be multiplied by both coverages. The adsorbate's atoms vibrate harmonically on a rigid slab, with imaginary modes and those under 50 cm⁻¹ raised to that, which understates the entropy of what is loosely bound. They leave out the layer's own vibrations and the entropy of its arrangements. The products apart have no energy here, so no rise to them is counted.", "°C": [200, 300, 400], "forward": {"rev-vdW-DF2_zero_point_change_to_the_top_eV": 0.0, "rev-vdW-DF2_prefactor_over_the_top_at_300_°C_per_s": "1.6e+12", "log10_rate_constant_per_s": {"rev-vdW-DF2": [12.2, 12.2, 12.2], "r²SCAN+rVV10": [11.9, 12.0, 12.0], "optB88-vdW": [12.3, 12.3, 12.3], "RPBE": [12.2, 12.2, 12.2], "range": [0.4, 0.3, 0.3], "range_without_RPBE": [0.4, 0.3, 0.3]}}, "from_the_gas": {"about": "Of an ideal gas that is trapped at every collision, and then either leaves or takes this step, on 15 sites a nm².", "collisions_per_site_and_s_at_10_Pa": [4000.0, 3600.0, 3300.0], "log10_chance_per_collision": {"rev-vdW-DF2": [0.0, 0.0, 0.0], "r²SCAN+rVV10": [0.0, 0.0, 0.0], "optB88-vdW": [0.0, 0.0, 0.0], "RPBE": [0.0, -0.1, -0.5], "range": [0.0, 0.1, 0.5], "range_without_RPBE": [0.0, 0.0, 0.0]}}}, "in_rev-vdW-DF2": {"apart": {"MoBr4*": "Mo to 2 Mo and 4 Si; Br to 1 Si (×4)"}, "along_the_path": {"before": {"eV_against_the_top_on_the_structures_mesh": 0.0, "parting_Mo1–Br5_Å": 2.89, "bonded": "Mo to 2 Mo and 4 Si; Br to 1 Si (×4)"}, "top": {"eV_against_the_top_on_the_structures_mesh": 0.0, "parting_Mo1–Br5_Å": 3.06, "bonded": "Mo to 2 Mo and 4 Si; Br to 1 Si (×4)"}, "after": {"eV_against_the_top_on_the_structures_mesh": -0.67, "parting_Mo1–Br5_Å": 4.12, "bonded": "Mo to 2 Mo and 5 Si; Br to 1 Si (×2); Br to 2 Si"}}, "at_the_top": {"bonds_to_the_slab_Å": {"Mo1–Si(l)": [2.54, 2.66], "Mo1–Si(s)": [2.65, 2.78], "Mo1–Mo(s)": [3.02, 3.05], "Br2–Si(l)": [2.54], "Br3–Si(l)": [2.52], "Br4–Si(l)": [2.43], "Br5–Si(l)": [2.36]}, "own_bonds_Å": {"Mo1–Br2": 2.67, "Mo1–Br3": 2.7, "Mo1–Br4": 2.84, "Mo1–Br5": 3.06}, "bader_charge_e": -1.27, "bader_charges_e": {"Mo1": 0.71, "Br2": -0.47, "Br3": -0.48, "Br4": -0.49, "Br5": -0.53}, "work_function_eV": {"the_layer_alone": 4.97, "with_it": 5.07}, "wavenumbers_cm-1": "19 40 43 58 77 87 106 109 118 122 126 133 161 178 183", "structure_Å": "Mo1 0.00 0.00 1.94; Br2 -0.57 -2.25 3.26; Br3 0.37 2.30 3.31; Br4 2.28 -0.42 3.58; Br5 -2.53 0.50 3.59; Mo(s) 0.33 -1.59 -0.65; Mo(s) -0.53 1.54 -0.61; Si(s) -1.95 -0.68 0.08; Si(s) 1.77 0.61 0.06; Si(l) -2.22 1.37 1.42; Si(l) 2.01 -1.46 1.40; Si(l) -0.96 -3.11 0.90; Si(l) 0.79 3.04 0.94"}}, "doubts": ["Some of these results are doubtful; see the notes after them."], "notes_on_the_results": {"doubts": ["In rev-vdW-DF2 1 of 5 starts of MoBr4* didn't stay as they were. The lowest of those became MoBr3* + Br*, 0.21 eV above the given state, which may be short-lived.", "On PET-MAD 58 of 112 starts of MoBr4* on the clean face broke up, so it may split as it lands. Its state is only the lowest that stayed whole.", "On a rigid slab the saddle has no imaginary mode, so its lowest one is left out of the rates."]}, "run_times": ["a search for a fragment's layers with the learned potential PET-MAD (104 atoms): 2,033 s on 16 vCPUs (AMD EPYC).", "anneals by molecular dynamics, and relaxations with a learned potential, and not DFT (84 atoms): 94 s on one shared H100.", "relaxations with a learned potential, and not DFT (84 atoms): 1 s on one shared H100.", "rev-vdW-DF2 relaxation of a slab in our DFT code, 5 runs (84 atoms): 47 to 101 s each on 16 vCPUs (AMD EPYC).", "rev-vdW-DF2 single point on a slab in our DFT code, with a search for lower electronic states, 4 runs (84 to 89 atoms): 22 to 875 s each on 16 vCPUs (AMD EPYC, Intel Xeon).", "a search for a fragment's poses with the learned potential PET-MAD (89 atoms): 807 s on 16 vCPUs (AMD EPYC).", "a search for a step's saddles with the learned potential PET-MAD (89 atoms): 1,062 s on 16 vCPUs (Intel Xeon).", "rev-vdW-DF2 search for a saddle and its ends in our DFT code, with the learned potential PET-MAD choosing the steps (89 atoms): 1,092 s on 16 vCPUs (Intel Xeon).", "r²SCAN+rVV10 single point on a slab in our DFT code, with a search for lower electronic states, 2 runs (84 to 89 atoms): 233 to 240 s each on 16 vCPUs (Intel Xeon).", "optB88-vdW single point on a slab in our DFT code, with a search for lower electronic states, 2 runs (84 to 89 atoms): 70 to 72 s each on 16 vCPUs (Intel Xeon).", "RPBE single point on a slab in our DFT code, with a search for lower electronic states, 2 runs (84 to 89 atoms): 61 to 104 s each on 16 vCPUs (Intel Xeon).", "rev-vdW-DF2 force constants of an adsorbate by finite differences in our DFT code (89 atoms): 588 s on 16 vCPUs (Intel Xeon)."]}